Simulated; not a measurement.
{"formula": "BeIBr", "space_group": "Ima2", "property": "refractive index and optical absorption", "method": {"name": "r²SCAN+rVV10 by independent particles, moved to HSE06's gap, without excitons, local fields, phonons or spin–orbit coupling", "program": "dft", "known_error": "In our tests on 54 crystals with direct gaps over 1.2 eV, it missed the refractive index measured below the gap by 3% on average, while Abbe numbers were about a quarter too high, and absorption near the edge was often only half the measured."}, "notes": ["Local fields would lower the index and the absorption most for light polarised perpendicular to its chains. If p, d or f levels of I form a band edge, spin–orbit coupling mixes them, which can brighten a weak or forbidden transition, though not one that parity forbids.", "The onsets rest on HSE06's gap, which is too narrow in such halides, and leave out excitons, which lower a real edge and so take back part of that error. In our tests on five, that gap lay from 1.5 eV under the measured edge of absorption to 0.3 above it.", "Coordinates of k are in the reciprocal axes of the conventional cell.", "The remaining notes are on the crystal's structure and ground state.", "The gap of a halide in r²SCAN+rVV10 is typically 25 to 35% too narrow, by our tests.", "With spin–orbit coupling a gap in r²SCAN+rVV10 is usually too narrow, so it needn't be nearer the real one than the gap without."], "caution": "Some of these results are doubtful; see the notes after them.", "values": {"refractive_index_at_long_wavelengths": 1.88, "electronic_permittivity": 3.54, "refractive_index_at_589_nm": 1.92, "refractive_index_at_589_nm_by_polarisation": {"along a": 1.96, "along b": 1.9, "along c": 1.9}, "birefringence_at_long_wavelengths": 0.062, "birefringence_at_589_nm": 0.067, "abbe_number": 33, "onset_of_direct_absorption_at_1_per_μm_eV": 5.71, "onset_above_band_gap_eV": 0.21, "onset_of_direct_absorption_at_10_per_μm_eV": 6.11, "direct_absorption_at_589_nm_per_μm": 0, "efficiency_of_an_ideal_solar_cell_0.5_μm_thick_by_direct_absorption_percent": 0.0}, "structure": {"cell": {"a": 5.757, "b": 5.914, "c": 10.799}, "sites": [["Be", "4a", 0, 0, 0], ["I", "4b", 0.25, 0.2379, 0.1239], ["Br", "4b", 0.25, 0.6942, 0.3896]], "relaxed_in": "r²SCAN+rVV10", "starting_structure": "a calculated one from the Open Quantum Materials Database"}, "ground_state": {"method": "r²SCAN+rVV10", "program": "dft", "energy_above_hull_meV_per_atom": 13, "magnetic_order": "none"}, "notes_on_the_results": {"notes": ["Every transition is moved up by 0.59 eV, which makes the least direct gap 5.55 eV, as in HSE06. The band gap in HSE06 is 5.50 eV, and without phonons nothing is absorbed between the two.", "The transition across r²SCAN+rVV10's least direct gap, at a point near k = (0.09, 0, 1), is weak: its Kane energy 2|p|²/m is 0.22 eV, as a mean over polarisations (0.45 along a, 0.00 along b and 0.20 along c). The first transition at that point whose mean Kane energy is 1 eV or more lies 1.27 eV higher.", "The polarisations' onsets lie close together: their spread, from where one reaches 1 per μm to where all do, is 0.03 eV.", "Up to 13 eV, the mean ε₂, smoothed by 0.1 eV, has a peak of 8.5 at 8.6 eV.", "Spin–orbit coupling, which is left out, narrows the least direct gap by 0.25 eV, and may move the onsets by as much."]}, "run_times": {"this_property": ["HSE06 single point with band energies (6 atoms, 32 k-points, bands at 5 k-points): 14 s on 16 vCPUs (Intel Xeon).", "r²SCAN+rVV10 single point with independent-particle optics (6 atoms, 96 k-points, 48-point k-mesh for the optics, 59 bands, k·p interpolation between the k-points): 35 s on 4 vCPUs (Intel Xeon).", "r²SCAN+rVV10 single point with independent-particle optics (6 atoms, 96 k-points, 1 k-point for the optics, 19 empty bands): 26 s on 4 vCPUs (Intel Xeon).", "Together these used 7.8 vCPU-minutes."]}}